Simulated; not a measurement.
{"property": "segregation of a dopant, solute or vacancy to a planar fault", "host": "Pt", "host_structure": "fcc", "fault": "coherent twin boundary on (1 1 1)", "guest": "Co on a site of Pt", "series": ["Guests on sites of Pt at the coherent twin boundary on (1 1 1) in fcc Pt"], "definition": "A segregation energy is that of the cell with the guest at a site, less that with it at the reference, 9.1 Å from the fault's middle. A negative one means that the fault binds the guest.", "method": "r²SCAN, with plane waves and PAW, in a fixed periodic cell of 192 sites, in which the faults lie 18 Å apart and the guest 9.7 Å from its images. The learned potential PET-MAD, which knows no charge, relaxed 15 starts, with the guest or its neighbours pushed off each site. r²SCAN relaxed every atom, from each ideal site, keeping each start's symmetry. The plane waves faded out smoothly about a cutoff of 570 eV, with Gaussian smearing of 0.2 eV, and energies are taken to zero width. It was relaxed on 4×4×1 k-points, and its energy is on 7×7×2. The DFT code's search for lower electronic states ran on each final structure, on the coarser mesh, and included magnetic ones. PBEsol and RPBE repeated the main sites as single points on r²SCAN's structures, at 390 and 390 eV. The structures were scaled by 0.994 for PBEsol and 1.013 for RPBE, which brings the pure host to that functional's own volume. There is no spin–orbit coupling, and no vibration or temperature. Neighbours are listed out to 3.40 Å, or to 1.22 times the nearest one's distance if that is more.", "known_errors": "No segregation energy has been checked directly. The changes that they imply in an intrinsic fault's energy missed their check against four measured alloys of Cu and Ag, with 5 to 10% of solute: all fell, as measured, but the median error was 75% (8 mJ/m²), and the three of Cu fell too far. Wider or longer cells, or denser k-meshes, moved the energies of ten substitutional solutes in nonmagnetic elemental metals by 0.005 eV (5%) on average, and at most by 0.02. Larger cells weren't tried in compounds. A search with three times the starts and no symmetry changed one of 13 cases drawn at random, none of them an interstitial, by over 0.01 eV. That was Ni in TiN, by 0.06, which can leave its site in several directions. A metal's expansion is an estimate, corrected by the finer mesh's stress and a guessed stiffness, and can differ by 0.05 Å from its relaxed structure's.", "doubts": ["Some of these results are doubtful; see the notes after them."], "segregation_energy_on_the_site_nearest_the_fault's_middle_eV": {"r2SCAN": 0.141, "PBEsol": 0.027, "RPBE": 0.05}, "agreement": "The methods agree on the sign. They span 0.114, or 157% of their mean size.", "lowest_site_near_the_fault": {"height_ang": -4.57, "segregation_energy_eV": {"r2SCAN": -0.023, "PBEsol": -0.02, "RPBE": -0.02}}, "sites": [{"height_ang": 0.0, "segregation_energy_eV": {"r2SCAN": 0.141, "PBEsol": 0.027, "RPBE": 0.05}, "r2SCAN": {"without_the_guest": {"stacking": "hexagonal", "neighbours_ang": "6 Pt at 2.787, 6 Pt at 2.808", "bader_charge_e": -0.01}, "neighbours_ang": "6 Pt at 2.735, 6 Pt at 2.758", "move_off_the_site_ang": 0.0, "bader_charge_e": 0.8, "moment_muB": 2.34}}, {"height_ang": -2.3, "segregation_energy_eV": {"r2SCAN": 0.003, "PBEsol": 0.003, "RPBE": 0.001}, "r2SCAN": {"without_the_guest": {"stacking": "cubic", "neighbours_ang": "9 Pt at 2.786, 3 Pt at 2.808", "bader_charge_e": 0.0}, "neighbours_ang": "3 Pt at 2.741, 9 Pt at 2.749", "move_off_the_site_ang": 0.02, "bader_charge_e": 0.81, "moment_muB": 2.31, "segregation_on_the_coarser_mesh_eV": 0.004}}, {"height_ang": -4.57, "segregation_energy_eV": {"r2SCAN": -0.023, "PBEsol": -0.02, "RPBE": -0.02}, "r2SCAN": {"without_the_guest": {"stacking": "cubic", "neighbours_ang": "12 Pt at 2.786", "bader_charge_e": 0.0}, "neighbours_ang": "3 Pt at 2.728, 3 Pt at 2.735, 6 Pt at 2.748", "move_off_the_site_ang": 0.0, "bader_charge_e": 0.81, "moment_muB": 2.31, "segregation_on_the_coarser_mesh_eV": -0.028}}, {"height_ang": -6.85, "segregation_energy_eV": {"r2SCAN": -0.004}, "r2SCAN": {"without_the_guest": {"stacking": "cubic", "neighbours_ang": "12 Pt at 2.787", "bader_charge_e": 0.0}, "neighbours_ang": "6 Pt at 2.733, 6 Pt at 2.748", "move_off_the_site_ang": 0.0, "bader_charge_e": 0.8, "moment_muB": 2.3, "segregation_on_the_coarser_mesh_eV": -0.002}}, {"height_ang": -9.12, "role": "the reference", "stands_at_eV": 0.0, "r2SCAN": {"without_the_guest": {"stacking": "cubic", "neighbours_ang": "12 Pt at 2.787", "bader_charge_e": 0.0}, "neighbours_ang": "6 Pt at 2.734, 6 Pt at 2.748", "move_off_the_site_ang": 0.0, "bader_charge_e": 0.8, "moment_muB": 2.3}}], "change_in_the_fault's_energy_for_each_percent_of_those_sites_mJ_per_m2": {"about": "It's an estimate for dilute guests spread at random, with no segregation. One part sums the energies on the 5 atomic planes of Pt nearest the fault, and is uncertain by about 0.6, from the reference alone. The other is from the fault's own stress, as each per cent changes the lattice by −0.061%, taken as alike along all axes.", "r2SCAN": 1.2, "its_parts": {"from_the_sites": 2.4, "from_the_lattice": -1.2}}, "relaxation_volume_at_the_reference_from_the_cell's_pressure_r2SCAN_ang3": -2.8, "clean_fault_r2SCAN": {"energy_mJ_per_m2": 163, "expansion_along_the_normal_ang": 0.04, "volume_for_each_site_ang3": 15.34}, "perfect_crystal_r2SCAN": {"space_group": "Fm-3m (225)", "unstrained_cell_to_which_the_indices_refer": {"a_ang": 3.942, "b_ang": 3.942, "c_ang": 3.942, "alpha": 90.0, "beta": 90.0, "gamma": 90.0}, "bulk_modulus_at_fixed_shape_and_sites_GPa": 271}, "structures_r2SCAN": {"about": "The atoms are those nearest the guest, in Å from it, with z along the fault's normal.", "cell_ang": [[8.361, -4.827, 0.0], [0.0, 9.655, 0.0], [0.0, 0.0, 36.49]], "at_a_height_of_0.0_ang": ["Co 0.000 0.000 0.000", "Pt 1.361 2.373 0.000", "Pt 2.735 -0.007 0.000", "Pt -1.374 -2.365 0.000", "Pt 1.374 -2.365 0.000", "Pt -2.735 -0.007 0.000", "Pt -1.361 2.373 0.000", "Pt -1.375 0.794 -2.255", "Pt -1.375 0.794 2.255", "Pt 0.000 -1.588 -2.255", "Pt 0.000 -1.588 2.255", "Pt 1.375 0.794 -2.255", "Pt 1.375 0.794 2.255", "Pt -2.803 -1.618 -2.292", "Pt -2.803 -1.618 2.292", "Pt 2.803 -1.618 -2.292", "Pt 2.803 -1.618 2.292", "Pt 0.000 3.237 -2.292", "Pt 0.000 3.237 2.292", "Pt -1.394 -0.805 -4.538", "Pt -1.394 -0.805 4.538", "Pt 0.000 1.609 -4.538", "Pt 0.000 1.609 4.538", "Pt 1.394 -0.805 -4.538", "Pt 1.394 -0.805 4.538", "Pt 4.172 2.408 0.000", "Pt 0.000 -4.817 0.000", "Pt -4.172 2.408 0.000", "Pt 4.168 0.793 -2.291", "Pt 4.168 0.793 2.291"], "at_the_reference": ["Co 0.000 0.000 0.000", "Pt 1.370 0.791 -2.229", "Pt -1.370 -0.791 2.229", "Pt 1.370 -0.791 2.229", "Pt 0.000 -1.582 -2.229", "Pt 0.000 1.582 2.229", "Pt -1.370 0.791 -2.229", "Pt 1.374 2.380 0.000", "Pt 2.748 0.000 0.000", "Pt -1.374 -2.380 0.000", "Pt 1.374 -2.380 0.000", "Pt -2.748 0.000 0.000", "Pt -1.374 2.380 0.000", "Pt 2.803 1.618 2.268", "Pt -2.803 -1.618 -2.268", "Pt 0.000 -3.237 2.268", "Pt 2.803 -1.618 -2.268", "Pt -2.803 1.618 2.268", "Pt 0.000 3.237 -2.268", "Pt 1.394 0.805 4.517", "Pt -1.394 -0.805 -4.517", "Pt 0.000 -1.609 4.517", "Pt 1.394 -0.805 -4.517", "Pt -1.394 0.805 4.517", "Pt 0.000 1.609 -4.517", "Pt -4.163 -0.790 2.265", "Pt 2.766 3.210 -2.265", "Pt -2.766 -3.210 2.265", "Pt 4.163 0.790 -2.265", "Pt -1.397 -4.001 -2.265"]}, "notes_on_the_results": {"doubts": ["In r²SCAN the DFT code warned of lowered_symmetry."]}, "run_times": ["r²SCAN relaxation of the perfect crystal, in the DFT code (1 atoms): 16 s on 8 vCPUs (AMD EPYC).", "r²SCAN relaxation of a fault, with single points of it and of the perfect crystal, in the DFT code, in which at least one calculation stopped for want of memory (16 atoms): 1,510 s on 16 vCPUs (Intel Xeon).", "a search of a guest's sites and forms on the learned potential PET-MAD (192 atoms): 96 s on 16 vCPUs (AMD EPYC).", "r²SCAN runs of the wide cell without a guest, in the DFT code (192 atoms): 169 s on 16 vCPUs (Intel Xeon 6975P-C).", "r²SCAN runs of the wide cell without a guest, in the DFT code (192 atoms): 38 s on one H100.", "r²SCAN relaxation and single point of a guest at one site, in the DFT code, 5 runs (192 atoms): 117 to 253 s each on one H100.", "PBEsol search for the perfect crystal's volume, in the DFT code (1 atoms): 5 s on 8 vCPUs (AMD EPYC).", "PBEsol single points on r²SCAN's structures, in the DFT code, 2 runs (192 atoms): 1,196 to 1,486 s each on 16 vCPUs (AMD EPYC 9755).", "PBEsol single points on r²SCAN's structures, in the DFT code, 2 runs (192 atoms): 40 to 41 s each on one H100.", "RPBE search for the perfect crystal's volume, in the DFT code (1 atoms): 5 s on 8 vCPUs (AMD EPYC).", "RPBE single points on r²SCAN's structures, in the DFT code, 2 runs (192 atoms): 1,144 to 1,947 s each on 16 vCPUs (AMD EPYC 9755, Intel Xeon).", "RPBE single points on r²SCAN's structures, in the DFT code, 2 runs (192 atoms): 46 to 47 s each on one H100."]}